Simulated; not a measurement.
{"formula": "W2MoS6", "space_group": "P3m1", "property": "Seebeck coefficient against doping and temperature", "of": {"carriers": "holes"}, "method": {"name": "Boltzmann equation at a constant relaxation time, on r²SCAN's bands with spin–orbit coupling and without rVV10", "program": "The DFT code and BoltzTraP2 26.3.1", "known_error": "In our tests on 18 doped crystals with gaps under 1 eV in r²SCAN, it missed 76 measured coefficients by 24 μV/K in the median, and nine in ten by under 100. Our checks add no k-points between the lines that a note describes, so a value can occasionally be off by several times what they show, above all where many bands cross near an edge, as in a supercell."}, "notes": ["Each mass is that of one parabolic band with as many holes and the same conductivity or Seebeck coefficient. Those are of the holes alone, and count the undoped crystal's own among them.", "The values without an axis are for grains of all orientations side by side.", "While one sign of carrier conducts, the coefficient depends on how the relaxation time changes with energy, and not on its length. The second set of values has scattering in proportion to the density of states, which in doped crystals missed measurements by more, nearly always falling short, and sometimes had the wrong sign.", "Doping only moves the Fermi level in the static crystal's bands, which is crude at 10²¹ per cm³. Phonon drag and polarons are left out, and whether the crystal can be so doped or so heated isn't calculated."], "caution": "Some of these results are doubtful; see the notes after them.", "structure": {"cell": {"a": 3.17, "c": 19.295}, "sites": [["W", "1a", 0, 0, 0], ["W", "1b", "1/3", "2/3", 0.3237], ["Mo", "1a", 0, 0, 0.6467], ["S", "1a", 0, 0, 0.2427], ["S", "1a", 0, 0, 0.4047], ["S", "1b", "1/3", "2/3", 0.081], ["S", "1b", "1/3", "2/3", 0.566], ["S", "1b", "1/3", "2/3", 0.7274], ["S", "1b", "1/3", "2/3", 0.919]], "relaxed_in": "r²SCAN+rVV10", "starting_structure": "a calculated one from the Alexandria database"}, "values": {"net_doping_per_cm3": [1e+18, 1e+19, 1e+20, 1e+21], "seebeck_coefficient_microvolt_per_K": {"300 K": [463, 268, 94, 37], "600 K": [542, 345, 157, 65], "900 K": [500, 398, 210, 90]}, "seebeck_coefficient_with_scattering_by_density_of_states_microvolt_per_K": {"300 K": [425, 234, 88, 14], "600 K": [517, 321, 138, 17], "900 K": [523, 361, 168, 25]}, "seebeck_coefficient_by_axis_microvolt_per_K": {"a": {"300 K": [474, 278, 100, 37], "600 K": [549, 351, 160, 66], "900 K": [499, 400, 209, 91]}, "c": {"300 K": [409, 211, 17, 36], "600 K": [476, 279, 108, 57], "900 K": [509, 379, 227, 83]}}, "conductivity_over_relaxation_time_1e18_per_ohm_m_s": {"300 K": [0.031, 0.31, 2.8, 31], "600 K": [0.029, 0.28, 2.7, 29], "900 K": [0.032, 0.28, 2.7, 28]}, "conductivity_over_relaxation_time_by_axis_1e18_per_ohm_m_s": {"a": {"300 K": [0.039, 0.39, 3.9, 39], "600 K": [0.039, 0.39, 3.9, 38], "900 K": [0.044, 0.39, 3.8, 37]}, "c": {"300 K": [0.015, 0.14, 0.63, 14], "600 K": [0.0084, 0.08, 0.51, 12], "900 K": [0.0072, 0.064, 0.54, 9.9]}}, "undoped_seebeck_coefficient_microvolt_per_K": {"600 K": -134, "900 K": -64}, "undoped_seebeck_coefficient_with_scattering_by_density_of_states_microvolt_per_K": {"600 K": 269, "900 K": 301}, "undoped_seebeck_coefficient_by_axis_microvolt_per_K": {"a": {"600 K": -166, "900 K": -74}, "c": {"600 K": 348, "900 K": null}}, "undoped_conductivity_over_relaxation_time_1e18_per_ohm_m_s": {"600 K": 0.00035, "900 K": 0.015}, "undoped_conductivity_over_relaxation_time_by_axis_1e18_per_ohm_m_s": {"a": {"600 K": 0.00049, "900 K": 0.021}, "c": {"600 K": 6.4e-05, "900 K": 0.0028}}, "undoped_carriers_of_each_sign_per_cm3": {"600 K": 5500000000000000.0, "900 K": 2.7e+17}, "fermi_level_below_the_valence_band_top_eV": {"300 K": [-0.08, -0.01, 0.09, 0.45], "600 K": [-0.21, -0.08, 0.07, 0.44], "900 K": [-0.35, -0.17, 0.04, 0.42]}, "conductivity_mass_in_electron_masses": {"300 K": [0.91, 0.92, 1.0, 0.92], "600 K": [0.99, 0.99, 1.0, 0.96], "900 K": [1.0, 1.0, 1.0, 1.0]}, "seebeck_mass_in_electron_masses": {"300 K": [0.79, 0.79, 0.72, 1.2], "600 K": [0.73, 0.73, 0.7, 1.1], "900 K": [0.74, 0.74, 0.75, 1.1]}, "highest_power_factor_over_relaxation_time_1e10_W_per_m_K2_s": {"300 K": 4.8, "600 K": 13, "900 K": 23}, "doping_at_that_power_factor_per_cm3": {"300 K": 8e+20, "600 K": 8e+20, "900 K": 9e+20}, "seebeck_coefficient_at_that_power_factor_microvolt_per_K": {"300 K": 45, "600 K": 73, "900 K": 97}, "with_a_coefficient_of_at_least_100_microvolt_per_K": {"highest_power_factor_over_relaxation_time_1e10_W_per_m_K2_s": {"300 K": 2.9, "600 K": 6.7, "900 K": 23}, "doping_at_that_power_factor_per_cm3": {"300 K": 4e+19, "600 K": 1e+20, "900 K": 8e+20}, "seebeck_coefficient_at_that_power_factor_microvolt_per_K": {"300 K": 155, "600 K": 151, "900 K": 101}}, "gap_of_these_bands_eV": 1.0}, "ground_state": {"method": "r²SCAN+rVV10", "program": "dft", "energy_above_hull_meV_per_atom": 8, "magnetic_order": "none"}, "notes_on_the_results": {"notes": ["The undoped crystal's own electrons and holes change the coefficient by 10 μV/K or more up to 10¹⁸ per cm³ at 900 K, and the second set's often at heavier doping and lower temperature too. Those values hang on the gap, and on giving electrons and holes the same relaxation time. r²SCAN usually makes a gap too narrow. HSE06 gives these bands a gap of 1.35 eV.", "The bands have a gap of 1.00 eV, against a gap of 1.02 eV without spin–orbit coupling.", "The sums count the calculated bands' states within 1.2 eV of the band edges, with BoltzTraP2's limit on the Fermi function's argument (fd._FD_XMAX) set to 60. For the second set, our script finds the mean squared velocity at each energy in bins of 0.005 meV, on up to eight randomly shifted k-meshes.", "BoltzTraP2 interpolated the bands from 392 k-points that symmetry leaves distinct, and misses further points near the edges by about 1 meV. The crystal's lattice planes lie up to 19.3 Å apart, so each k-point near a band edge was put on a line of 16 across the zone, at right angles to those planes. As a check, the sums were repeated with lines of half as many, and with a Fourier series that is smoother from one line to the next, each time with other random shifts. That changes the given tables of Seebeck coefficients and conductivities by 2% or less, with a coefficient's size taken as at least 86 μV/K and at most 500. Any that it changes by over 5%, or doesn't give, is null, as is an axis's coefficient wherever its conductivity is. So is any mass or power factor that rests on one, or itself changes by over 10%, or whose best doping isn't settled.", "The undoped values hang on the gap, and the coefficient above all on the assumption that electrons and holes have the same relaxation time. At 600 and 900 K the two sets disagree even in its sign, so the bands alone don't settle it. At 600 K they hold only for a perfect crystal, since a real one's defects can outnumber so few carriers. At 300 K so few carriers cross the gap that they aren't given.", "The highest power factor is sought among the dopings of 10¹⁷ to 10²¹ per cm³ that give the coefficient the carriers' own sign, and leave the Fermi level within 0.5 eV of the gap. At 300, 600 and 900 K its coefficient is under 100 μV/K in size, so the carriers' own conduction of heat would leave a poor thermoelectric.", "The remaining notes are on the crystal's structure and ground state.", "At its size, the gap in r²SCAN+rVV10 is typically 20 to 40% too narrow, by our tests, and can be under half the real one."]}, "run_times": {"this_property": ["r²SCAN single point, 2 runs (9 atoms): 13 s (98 k-points) and 17 s (288 k-points) on 4 vCPUs (AMD EPYC).", "r²SCAN single point with band energies, 2 runs (9 atoms, 98 k-points): 8 s (bands at 16 k-points) and 17 s (bands at 72 k-points) on 4 vCPUs (AMD EPYC).", "r²SCAN+SOC single point with band energies, 3 runs (9 atoms, 98 k-points): from 5 s (bands at 10 k-points) to 16 s (bands at 72 k-points) on 16 vCPUs, summing to 35 s.", "r²SCAN+SOC single point with band energies, 2 runs (9 atoms, 98 k-points, bands at 157 k-points): 2.0 to 3.2 min each on 4 vCPUs (Intel Xeon).", "BoltzTraP2, band interpolation and Boltzmann transport, 3 runs (9 atoms, 16 bands): from 18 s (200 irreducible k-points) to 47 s (392 irreducible k-points) on 4 vCPUs (AMD EPYC), summing to 1.7 min.", "Together these used 41 vCPU-minutes."]}}